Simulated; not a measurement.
{"formula": "CsRb2YCl6", "space_group": "P2_1/c", "property": "spin–orbit splittings at the band edges", "method": {"name": "r²SCAN with spin–orbit coupling", "program": "dft", "known_error": "In our tests on 11 semiconductors with no atom heavier than tellurium, r²SCAN's split-off energies were typically 5% under the measured ones (in Carrier and Wei, arXiv:cond-mat/0403409), while its gaps are usually too narrow, and its spin splittings have had only one test against measurement (Sakano et al., arXiv:1205.3005)."}, "notes": ["The bands, and so the gap, were made self-consistent with spin–orbit coupling, with no atom moved.", "The crystal has an inversion, which with time reversal keeps every level twofold, so no band's spins are split.", "Coordinates of k are in the reciprocal axes of the conventional cell.", "The remaining notes are on the crystal's structure and ground state.", "The gap of a halide in r²SCAN+rVV10 is typically 25 to 35% too narrow, by our tests."], "values": {"r²SCAN_gap_without_the_coupling_eV": 5.8, "r²SCAN_gap_with_the_coupling_eV": 5.78, "valence_top_at": "zone-boundary point k = (0, 0.5, 0.5)", "conduction_bottom_at": "Γ", "valence_spin_splitting_meV": 0, "valence_spin_splitting_coefficient_α_eV_Å": 0, "conduction_spin_splitting_meV": 0, "conduction_spin_splitting_coefficient_α_eV_Å": 0}, "structure": {"cell": {"a": 7.643, "b": 8.411, "c": 12.624, "beta": 122.26}, "sites": [["Cs", "2a", 0, 0, 0], ["Rb", "4e", 0.2046, 0.0777, 0.7384], ["Y", "2d", 0.5, 0, 0.5], ["Cl", "4e", 0.1702, 0.1618, 0.4518], ["Cl", "4e", 0.263, 0.7427, 0.4057], ["Cl", "4e", 0.4297, 0.0817, 0.2792]], "relaxed_in": "r²SCAN+rVV10", "starting_structure": "a calculated one from the Alexandria database"}, "ground_state": {"method": "r²SCAN+rVV10", "program": "dft", "energy_above_hull_meV_per_atom": 34, "magnetic_order": "none"}, "notes_on_the_results": {"notes": ["Without the coupling, neither edge is a threefold level that lies clear of the other bands, so no split-off energy is given."]}, "run_times": {"this_property": ["r²SCAN single point (20 atoms, 18 k-points): 26 s on 4 vCPUs (Intel Xeon).", "r²SCAN single point (20 atoms, 60 k-points): 20 s on 16 vCPUs (Intel Xeon).", "r²SCAN single point with band energies, 3 runs (20 atoms, 18 k-points): from 13 s (bands at 11 k-points) to 31 s (bands at 69 k-points) on 16 vCPUs (Intel Xeon), summing to 59 s.", "r²SCAN+SOC single point with band energies (20 atoms, 18 k-points, with a search for the band edges over many further k-points): 44 s on 16 vCPUs (Intel Xeon).", "Together these used 35 vCPU-minutes."]}}